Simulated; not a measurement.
{"formula": "RbCO2N5", "space_group": "Cc", "property": "band gap under pressure", "method": {"name": "r²SCAN, from cells of slightly less and more volume with the shape and atoms relaxed, at 0 K", "program": "dft", "known_error": "In our tests of r²SCAN on nine mostly stiff crystals without moments, the gap's dE/d ln V was on average 1.0 eV from the measured one and its dE/dP 7 meV per GPa, though a soft crystal's error per GPa can be many times that."}, "notes": ["The remaining notes are on the crystal's structure and ground state.", "The gap in r²SCAN is typically 20 to 30% too narrow, by our tests."], "caution": "Some of these results are doubtful; see the notes after them.", "values": {"gap_slope_with_pressure_meV_per_GPa": -9.6, "gap_slope_with_log_volume_eV": 0.14, "least_direct_gap_slope_with_log_volume_eV": 0.53, "hydrostatic_bulk_modulus_GPa": 14.8}, "structure": {"cell": {"a": 12.038, "b": 5.159, "c": 8.805, "beta": 93.95}, "sites": [["Rb", "4a", 0, 0.0562, 0], ["C", "4a", 0.2489, 0.263, 0.7807], ["O", "4a", 0.2253, 0.0967, 0.4252], ["O", "4a", 0.3926, 0.0491, 0.9061], ["N", "4a", 0.1396, 0.4981, 0.1514], ["N", "4a", 0.1413, 0.2935, 0.7396], ["N", "4a", 0.2429, 0.4096, 0.1416], ["N", "4a", 0.2911, 0.0585, 0.8769], ["N", "4a", 0.314, 0.4417, 0.7235]], "relaxed_in": "r²SCAN", "starting_structure": "a measured one from the Crystallography Open Database"}, "ground_state": {"method": "r²SCAN", "program": "dft", "energy_above_hull_meV_per_atom": 626, "band_gap_eV": 3.25, "magnetic_order": "none"}, "notes_on_the_results": {"notes": ["With 2% less and more volume (steps of 0.02 in ln V), and the shape and atoms relaxed, the pressure changes by +0.32 and −0.28 GPa, which is a bulk modulus of 14.8 GPa. Each 1% of volume changes a by 0.18%, b by 0.38% and c by 0.45%, and the angles too.", "The r²SCAN gap changes by −3 meV when squeezed and by +2 meV when stretched, so dE/d ln V is 0.14 eV and dE/dP is −9.6 meV per GPa.", "The least direct gap changes by −12 meV when squeezed and by +9 meV when stretched, so its dE/d ln V is 0.53 eV and its dE/dP is −36.0 meV per GPa.", "A slope of under 1 eV in the volume is within the method's error, so even its sign is unsure."]}, "run_times": {"this_property": ["r²SCAN relaxation in a fixed cell, 7 runs (18 atoms, 162 k-points): from 14 s (4 steps) to 55 s (8 steps) on 16 vCPUs (AMD EPYC), summing to 3.6 min.", "r²SCAN single point with band energies, 3 runs (18 atoms, bands at 53 k-points): from 9 s (45 k-points) to 10 s (30 k-points) on 16 vCPUs (AMD EPYC), summing to 29 s.", "Together these used 66 vCPU-minutes."]}}